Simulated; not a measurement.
{"formula": "CoTe2", "space_group": "P6_3mc", "property": "orbital make-up of the electronic states", "method": {"name": "r²SCAN+rVV10, with Löwdin's projections of the states", "program": "our DFT code", "known_error": "In our tests on 61 crystals, our DFT code and VASP agreed within 0.05 eV on a centre and 1 point on a share nine times in ten, but another choice of orbitals often changes a share by 10 to 60% of itself, and typically moves a centre by 0.1 eV, or by 0.3 for an early metal's d and 0.7 for a metal's p."}, "notes": ["Our DFT code projects the states on free atoms' orbitals, made orthogonal by Löwdin's method, and our own script averages over energy, so counts and shares are approximate.", "A shell's centre is the mean energy of the middle 80% of its filled states, over all its element's atoms, and its marks are the means around their 10% and 90% points. Its count includes its share of the bonds, so a formally empty shell has one too.", "Energies are from the Fermi level, and states are counted down to −12 eV, or −17 for Te 5s and Te 5p. A shell may have gaps between its marks, so its centre is a mean and needn't be a level. Weight in a distant band can pull a mark far out, and the centre too.", "Densities of states are of both spins, and are converged to about 5%, except beside narrow peaks and in dips. Those at the Fermi level are averaged over about 0.1 eV, so beside a steep edge they take in its tail.", "The rest of the states lies in shells that aren't named, such as most elements' outer s, or in no orbital, as between the atoms. Most metals' empty p shells aren't projected on, so their neighbours' counts and shares take in part of that weight.", "These states are calculated without spin–orbit coupling, which would split Te 5p."], "values": {"filled_shells": {"Co 3d": {"electrons_per_atom": 8.0, "centre_eV": -1.59, "lower_mark_eV": -3.5, "upper_mark_eV": -0.6}, "Te 5s": {"electrons_per_atom": 1.9, "centre_eV": -11.43, "lower_mark_eV": -12.9, "upper_mark_eV": -7.7}, "Te 5p": {"electrons_per_atom": 4.2, "centre_eV": -3.22, "lower_mark_eV": -5.6, "upper_mark_eV": -0.8}}, "states_at_the_fermi_level_per_eV_per_atom": 0.44, "mean_states_per_eV_per_atom_in_ranges_from_the_fermi_level": {"−1.5 to 0 eV": 1.39, "−0.3 to 0 eV": 0.57, "0 to 0.3 eV": 0.39, "0 to 1.5 eV": 0.42}, "shares_at_the_fermi_level_percent": {"Te 5p": 55, "Co 3d": 40, "Te 5s": 2, "the rest": 3}, "states_at_the_fermi_level_per_eV_per_atom_of_its_element": {"Co 3d": 0.54, "Te 5s": 0.01, "Te 5p": 0.36}}, "structure": {"cell": {"a": 3.708, "c": 11.582}, "sites": [["Co", "2b", "1/3", "2/3", 0], ["Te", "2a", 0, 0, 0.1169], ["Te", "2b", "1/3", "2/3", 0.3836]], "relaxed_in": "r²SCAN+rVV10", "starting_structure": "a calculated one from the Open Quantum Materials Database"}, "ground_state": {"method": "r²SCAN+rVV10", "program": "our DFT code", "energy_above_hull_meV_per_atom": 35, "magnetic_order": "none"}, "notes_on_the_results": {"notes": ["Within 1.5 eV of the Fermi level the density of states, per eV and atom and averaged over about 0.1 eV, is highest (3.00) at −1.10 eV. It stays above half of that from −1.28 to −0.63 eV. Within 1.5 eV of the Fermi level it is lowest (0.26) at +0.75 eV.", "The remaining notes are on the crystal's structure and ground state.", "The crystal's relaxation began in space group Cmc2_1 with 6 atoms in the primitive cell, and ended within 0.03 Å of the higher symmetry of space group P6_3mc.", "The crystal lies 35 meV per atom above another structure of this formula, a measured one (COD 1011357) in space group Pnnm."]}, "run_times": {"this_property": ["Our DFT code, r²SCAN+rVV10 single point with density of states (6 atoms, 363 k-points, 2,400-point k-mesh for the density of states): 38 s on 16 vCPUs (Intel Xeon)."]}}